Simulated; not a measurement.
{"defect": "C in place of O", "place": "2.2 Å from the electrode's outer plane at interface 1", "stack": "monoclinic HfO₂(010) between TiN(001) electrodes with 3.7 more O per nm²", "series": ["C in place of O, in a stack of monoclinic HfO₂(010) between TiN(001) electrodes with 3.7 more O per nm², by its depth", "Impurities in place of O at interface 1, in a stack of monoclinic HfO₂(010) between TiN(001) electrodes with 3.7 more O per nm², by the element", "C in place of O at the interface, for monoclinic HfO₂ between electrodes, by the electrode"], "model": "The clean cell has 296 atoms and an area of 107 Å², with sides of 10.6 and 10.7 Å. It repeats the electrode and the oxide with no vacuum, so it's a shorted capacitor with two interfaces, whose outer planes of metal are 21.8 Å apart. The electrode is 5 atomic planes of rock-salt TiN(001). It's strained by +2.5% and −3.0% in the plane, to fit the oxide, which has r²SCAN's lattice. The oxide has 4 O atoms beyond its formula for each interface. From interface 1 to 2, its planes of 8 cations have 12, 16, 16, 16, 16, 16, 16 and 12 O atoms before, between and after them. The learned potential PET-MAD annealed its faces from 2200 K, with springs that kept the electrode whole and the layers from mixing. r²SCAN took the lowest of 3 such stacks, tried 14 local disturbances on it (none of the last round lowered it by over 0.06 eV), and relaxed its atoms and period. It is one model, and a real interface has many structures. ", "method": "Plane-wave PAW DFT, with waves that fade out about a cutoff of 510 eV and end at 561, a shifted 2×2×1 k-mesh and 0.2 eV of Gaussian smearing, extrapolated to none. The meta-GGA r²SCAN relaxed all the atoms. The screened hybrid HSE06, the meta-GGA LAK and the GGA PBEsol are single points on its structures. Each functional's last run had a search for lower electronic states, and a free spin unless a note says otherwise. A hybrid gives the oxide the widest gap of these, and is the least suited to the metal. The learned potential PET-MAD relaxed 15 starts at this site. r²SCAN relaxed 3 of the resulting forms. Before r²SCAN's lowest form was chosen, another learned potential relaxed 64 distortions of the best so far, and r²SCAN relaxed 2 of the new forms that it gave. The lattice is the clean stack's. Every formation energy includes r²SCAN's step to a 4×4×1 mesh, which is −0.05 eV. The oxide's band edges are its bulk's in the same functional, lined up by the potential at its inner atoms. The cell is neutral, so any charge on the defect comes from the electrodes, whose Fermi level sets it. Every value is for this cell's 9.4 × 10¹³ defects per cm², with no correction to a lone defect. Inside the oxide that density favours smaller charges, lowers a positive defect's levels and raises a negative one's. No value has vibrations or temperature.", "known_errors": "Against 10 measured barriers for electrons, in stacks with stoichiometric interfaces, HSE06 was 1.34 eV off on average (42% of their size), mostly too low. That failed our check, as it did no better between like cases than predicting no change. Against 8 measured barriers for electrons, in stacks with oxidised interfaces, HSE06 was 0.80 eV off on average (25% of their size), mostly too low. That failed our check, as it did no better between like cases than predicting no change. A defect's shift of the barrier had the measured sign in 9 of 9 cases in HSE06, as a median over sites, though 7 of those medians were under 0.1 eV. No formation energy or size of a shift was checked. Where this model's barriers differ from a real gate's, a defect inside the oxide can take another charge there, and its energy differs by about its charge times that. In r²SCAN, doubling the cell's area (at one k-point) lowered the formation energies of charged defects inside the oxide by 0.07 to 0.21 eV in HfO₂ (four cases, averaging 3.5% of their mean size) and by 0.4 to 0.5 eV in SiO₂ (three, 23%). It moved two in amorphous Al₂O₃ by −0.1 and +0.7 eV, the second of which had rebuilt the small cell's glass, and two at an interface by up to 0.06 eV. A harder search, from other random starts, agreed within 0.02 eV in 22 of 23 sampled cases, and lowered one O vacancy in a glass by 1.4 eV (23%). Both used only PET-MAD. Further starts from another learned potential lowered 5 of 50 cases by over 0.1 eV, by a median of 0.4 eV (19%) and up to 4.8, and the method says whether this case had those. No search annealed, so a lower form can still be missed, above all in a glass.", "conventions": "A formation energy exchanges atoms with graphite and O₂ molecules. A solid element has its r²SCAN structure and no spin. Edges and peaks count from the Fermi level, and the near atoms' places from the defect, with z rising through the oxide from interface 1 to 2. The barrier runs from the Fermi level to the oxide's conduction edge. The bands' shift fades towards a far electrode because the two are shorted. The barrier's shift follows that of the bands back to the nearer interface, and a positive one raises the electrode's effective work function. A peak is one in the density of Kohn–Sham states on the oxide's atoms near the defect, between −5 and +2.8 eV, and isn't a charge transition level. An orbital of both spins that lay wholly on those atoms would count as two states.", "the_site_in_the_clean_stack_in_r²SCAN": [{"atom": "O126", "bonds_angstrom": ["Ti 2.00", "Hf 2.12", "Hf 2.17"], "bader_charge": -1.35}], "formation_energy_eV": {"HSE06": 6.45, "LAK": 6.8, "r²SCAN": 6.77, "PBEsol": 6.87}, "electron_barrier_of_the_clean_interface_eV": {"HSE06": 1.96, "LAK": 1.81, "r²SCAN": 1.71, "PBEsol": 1.47}, "shift_of_that_barrier_eV": {"HSE06": 0.3, "LAK": 0.25, "r²SCAN": 0.23, "PBEsol": 0.2}, "agreement_of_the_functionals": {"formation_energy": "the same sign in all, with a spread of 0.42 eV, or 6% of its mean size", "shift_of_the_barrier": "the same sign in all, with a spread of 0.10 eV, or 41% of its mean size"}, "relaxed_structure": {"r²SCAN": {"bonds_angstrom": {"C297": {"Ti115": 1.88, "Hf131": 2.22, "Hf134": 2.25, "Hf130": 2.38}}, "largest_move_of_a_host_atom_angstrom": {"within 5 Å": 0.26, "beyond": 0.06}, "near_atoms_angstrom": {"C297": [0.0, 0.0, 0.0], "Ti115": [0.04, -0.06, -1.88], "Hf131": [0.41, -2.02, 0.82], "Hf134": [-1.99, 0.36, 0.99], "Hf130": [0.5, 2.24, 0.64], "O147": [-0.88, -1.06, 2.34], "O138": [-0.63, 1.51, 2.2], "O292": [-1.53, 2.34, -0.08], "O289": [2.37, 1.6, -0.18], "O143": [1.83, -1.0, 2.19], "N116": [0.37, 2.09, -2.15], "N117": [-2.02, 0.38, -2.24], "N98": [-0.26, -2.11, -2.25], "O122": [-2.69, -1.56, -0.06], "N97": [2.13, -0.45, -2.25], "O121": [2.01, -2.55, -0.21], "Hf153": [0.53, 0.31, 3.35]}}}, "other_minima_without_the_electronic_search": {"r²SCAN": [{"eV_higher": 1.16, "bonded_to": "two Hf, two Ti and one N"}, {"eV_higher": 1.54, "bonded_to": "two Hf, one O and one Ti"}]}, "electrons": {"HSE06": {"oxide_edges_nearest_the_defect_in_the_clean_stack_eV": {"valence": -3.72, "conduction": 1.96}, "those_edges_as_the_layer_of_defects_shifts_them_eV": {"valence": -3.52, "conduction": 2.16}, "peaks_that_it_adds_in_that_gap": [{"eV": -2.05, "state": "filled", "states_on_the_near_atoms": 3.9, "mostly_on": ["C297"]}], "bader_electrons_gained_by_the_electrode": -0.49, "bader_charges": {"C297": -1.82, "Ti115": 1.94, "Hf131": 2.66, "Hf134": 2.68, "Hf130": 2.67}, "their_changes_from_the_clean_stack": {"Ti115": -0.15, "Hf131": -0.1, "Hf134": -0.12, "Hf130": -0.08}, "spin_on_the_near_atoms_muB": 0.0, "shift_of_the_oxide's_bands_eV_by_distance_from_that_interface": {"5 Å": 0.2, "8 Å": 0.19, "11 Å": 0.14, "15 Å": 0.09, "18 Å": 0.04}}, "LAK": {"oxide_edges_nearest_the_defect_in_the_clean_stack_eV": {"valence": -2.99, "conduction": 1.81}, "those_edges_as_the_layer_of_defects_shifts_them_eV": {"valence": -2.83, "conduction": 1.97}, "peaks_that_it_adds_in_that_gap": [{"eV": -1.62, "state": "filled", "states_on_the_near_atoms": 4.0, "mostly_on": ["C297"]}], "bader_electrons_gained_by_the_electrode": -0.5, "bader_charges": {"C297": -1.87, "Ti115": 1.95, "Hf131": 2.67, "Hf134": 2.69, "Hf130": 2.68}, "their_changes_from_the_clean_stack": {"Ti115": -0.13, "Hf131": -0.09, "Hf134": -0.11, "Hf130": -0.06}, "spin_on_the_near_atoms_muB": 0.0, "shift_of_the_oxide's_bands_eV_by_distance_from_that_interface": {"5 Å": 0.16, "8 Å": 0.15, "11 Å": 0.11, "15 Å": 0.06, "18 Å": 0.02}}, "r²SCAN": {"oxide_edges_nearest_the_defect_in_the_clean_stack_eV": {"valence": -2.87, "conduction": 1.71}, "those_edges_as_the_layer_of_defects_shifts_them_eV": {"valence": -2.73, "conduction": 1.86}, "peaks_that_it_adds_in_that_gap": [{"eV": -1.51, "state": "filled", "states_on_the_near_atoms": 4.0, "mostly_on": ["C297"]}], "bader_electrons_gained_by_the_electrode": -0.46, "bader_charges": {"C297": -1.78, "Ti115": 1.89, "Hf131": 2.62, "Hf134": 2.63, "Hf130": 2.62}, "their_changes_from_the_clean_stack": {"Ti115": -0.13, "Hf131": -0.1, "Hf134": -0.11, "Hf130": -0.07}, "spin_on_the_near_atoms_muB": 0.0, "shift_of_the_oxide's_bands_eV_by_distance_from_that_interface": {"5 Å": 0.15, "8 Å": 0.14, "11 Å": 0.1, "15 Å": 0.06, "18 Å": 0.02}}, "PBEsol": {"oxide_edges_nearest_the_defect_in_the_clean_stack_eV": {"valence": -2.5, "conduction": 1.47}, "those_edges_as_the_layer_of_defects_shifts_them_eV": {"valence": -2.38, "conduction": 1.59}, "peaks_that_it_adds_in_that_gap": [{"eV": -1.29, "state": "filled", "states_on_the_near_atoms": 3.8, "mostly_on": ["C297"]}], "bader_electrons_gained_by_the_electrode": -0.42, "bader_charges": {"C297": -1.67, "Ti115": 1.78, "Hf131": 2.5, "Hf134": 2.52, "Hf130": 2.51}, "their_changes_from_the_clean_stack": {"Ti115": -0.13, "Hf131": -0.1, "Hf134": -0.12, "Hf130": -0.08}, "spin_on_the_near_atoms_muB": 0.0, "shift_of_the_oxide's_bands_eV_by_distance_from_that_interface": {"5 Å": 0.12, "8 Å": 0.12, "11 Å": 0.08, "15 Å": 0.05, "18 Å": 0.01}}}, "run_times": ["search of the defect's forms with the learned potential PET-MAD (296 atoms): 338 s on 16 vCPUs (AMD EPYC).", "relaxation with r²SCAN, 6 runs (296 atoms): 136 to 1,416 s each on 16 vCPUs (AMD EPYC, Intel Xeon).", "single point with r²SCAN, 4 runs (296 atoms): 256 to 1,134 s each on 32 vCPUs (AMD EPYC, Intel Xeon).", "relaxations with a learned potential, and not DFT (296 atoms): 16 s on one shared H100.", "single point with HSE06 (296 atoms): 221 s on one H100.", "single point with HSE06 (296 atoms): 240 s on one H200.", "single point with LAK, 2 runs (296 atoms): 731 to 1,633 s each on 32 vCPUs (AMD EPYC, Intel Xeon).", "single point with PBEsol, 2 runs (296 atoms): 474 to 784 s each on 32 vCPUs (AMD EPYC, Intel Xeon)."]}